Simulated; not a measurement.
{"formula": "Y4CS", "space_group": "P2/m", "property": "vacancy", "of": {"defect": "Y vacancy", "site": ["Y", "2m", 0.2398, 0, 0.7692], "charge": 0}, "method": {"name": "r²SCAN supercell, relaxed in a fixed cell", "program": "dft", "known_error": "In 25 pure metals the vacancy's energy was 0.3 eV from the measured one on average and up to 1.1 eV off; no alloy or metallic compound was checked, and of magnetic compounds only two oxides, whose O vacancies were 0.3 and 0.9 eV too high."}, "notes": ["It is in an antiferromagnetic supercell of 48 atoms that repeats every 10.7 Å.", "An element's sites are numbered in the order in which the structure lists them."], "caution": "Some of these results are doubtful; see the notes after them.", "values": {"formation_energy_with_its_atom_put_in_its_element_eV": 2.57, "the_same_with_no_atom_moved_eV": 2.95, "element_as": "hcp Y (space group P6_3/mmc, ferromagnetic in r²SCAN, unlike the real metal; the moments lower that metal by about 40 meV per Y atom)", "change_of_net_moment_muB": 2.0}, "structure": {"cell": {"a": 6.391, "b": 3.728, "c": 6.555, "beta": 107.61}, "sites": [["Y", "2m", 0.2398, 0, 0.7692], ["Y", "2n", 0.232, 0.5, 0.2107], ["C", "1a", 0, 0, 0], ["S", "1f", 0, 0.5, 0.5]], "relaxed_in": "r²SCAN", "starting_structure": "a calculated one from the Alexandria database"}, "ground_state": {"method": "r²SCAN", "program": "dft", "energy_above_hull_meV_per_atom": 58, "magnetic_order": "antiferromagnetic"}, "notes_on_the_results": {"notes": ["Of the sites that DFT relaxed, the cheapest is Y1.", "Relaxing moves the nearest atoms: 1 C by 0.30 Å outwards; 2 S by 0.06 Å inwards.", "A learned potential (PET-OMat) gave DFT its first guesses, and found no other low minimum by pushing the atoms around this vacancy. From the undistorted crystal, DFT reached the same energy. Also relaxed: Y2, 0.60 eV higher (its largest move is C's 0.26 Å). That comparison is only on the relaxation's coarser k-points.", "The crystal lies above a mixture that has elemental Y, so Y's chemical potential in it may be above the element's, which would raise the energy by as much.", "The remaining notes are on the crystal's structure and ground state.", "Only some starts reach its moments, and DFT often gives such a metal moments that the real one lacks, so this one's may not be real."]}, "run_times": {"this_property": ["The learned potential PET-OMat, relaxations of a supercell with a vacancy (47 atoms, 2 defect positions): 29 s on 16 vCPUs (AMD EPYC).", "r²SCAN relaxation in a fixed cell, 4 runs (18 k-points, spin-polarised): from 80 s (48 atoms, 4 steps) to 2.7 min (47 atoms, 6 steps) on 16 vCPUs, summing to 7.4 min.", "r²SCAN single point, 4 runs (spin-polarised): from 26 s (12 atoms, 512 k-points) to 4.5 min (47 atoms, 128 k-points) on 16 vCPUs, summing to 9.8 min.", "r²SCAN single point (12 atoms, 72 k-points, spin-polarised): 52 s on 4 vCPUs (Intel Xeon).", "Together these used 4.8 vCPU-hours.", "Its runs, timed or not, include those on the perfect crystal, but not any shared ones behind its element's energy."]}}